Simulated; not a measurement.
{"formula": "Ir3Sn7", "space_group": "Im-3m", "property": "Mössbauer parameters", "of": {"nucleus": "119Sn"}, "method": {"name": "r²SCAN", "program": "dft", "known_error": "In our tests its isomer shifts missed 27 measured ones by 0.12 mm/s on average, and its splittings were typically a quarter off, and too large for tin(II)."}, "notes": ["The parameters are for atoms at rest. The splitting has the sign of eQVzz, for the excited nucleus's tabulated quadrupole moment Q of −132 mb (Stone, IAEA, INDC(NDS)-0833, 2021). A site's number counts its element's sites in the structure's order.", "The isomer shift is against CaSnO₃ or SnO₂, from the density at the nucleus by a straight line that is fitted to measured shifts. How well it ranks similar crystals hasn't been tested.", "Spin–orbit coupling is left out, which can move the gradients at and beside Ir and Sn. In our tests it moved some heavy elements' by next to nothing, and Bi's in Bi₂Se₃ by over half.", "The remaining notes are on the crystal's structure and ground state.", "r²SCAN puts grey tin, the reference for Sn, about 0.1 eV per atom too far below white tin, the metal (against the real difference in Mehl et al., arXiv:2010.07168). So a metal's formation energy can be about 0.1 eV too high for each Sn atom, as our fit to measured intermetallics also finds, with a wide scatter. That changes its energy above the hull only where elemental Sn is a competing phase."], "values": {"sites": {"Sn1": {"isomer_shift_mm_per_s": 1.98, "quadrupole_splitting_mm_per_s": 0.83, "Vzz_1e21_V_per_m2": -10.1, "asymmetry": 0, "Vzz_axis": "along ⟨100⟩"}, "Sn2": {"isomer_shift_mm_per_s": 1.88, "quadrupole_splitting_mm_per_s": -0.09, "Vzz_1e21_V_per_m2": 1.09, "asymmetry": 0, "Vzz_axis": "along ⟨111⟩ (towards a neighbouring Sn)"}}, "mean_isomer_shift_mm_per_s": 1.92}, "structure": {"cell": {"a": 9.429}, "sites": [["Ir", "12e", 0.3421, 0, 0], ["Sn", "12d", 0.25, 0, 0.5], ["Sn", "16f", 0.1648, 0.1648, 0.1648]], "relaxed_in": "r²SCAN", "starting_structure": "a measured one from the Crystallography Open Database"}, "ground_state": {"method": "r²SCAN", "program": "dft", "energy_above_hull_meV_per_atom": 23, "magnetic_order": "none"}, "notes_on_the_results": {"notes": ["By Löwdin's projections, Sn1's valence shell holds 1.51 s and 2.57 p electrons, of which the p orbital along the axis of Vzz holds 0.93 electrons, and the two across it 0.82 each on average; Sn2's valence shell holds 1.39 s and 2.57 p electrons, of which the p orbital along the axis of Vzz holds 0.82 electrons, and the two across it 0.88 each on average. These counts move charge from anions to cations, so they compare only between sites with like neighbours, and to about 0.03 electron. So small an imbalance says little about the gradient. In a few test crystals an s electron was worth about +3.6 mm/s of shift, and a p electron −0.4.", "The remaining notes are on the crystal's structure and ground state.", "Spin–orbit coupling takes the ground state's density of states at the Fermi level from 0.09 to 0.18 per eV per atom."]}, "run_times": {"this_property": ["r²SCAN single point with electric field gradients (20 atoms, 8×8×8 k-mesh): 13 s on 16 vCPUs (Intel Xeon).", "r²SCAN single point with electric field gradients (20 atoms, 6×6×6 k-mesh): 19 s on 4 vCPUs (Intel Xeon).", "r²SCAN single point (20 atoms, 6×6×6 k-mesh): 37 s on 4 vCPUs (Intel Xeon).", "Together these used 7.2 vCPU-minutes."]}}